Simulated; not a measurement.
{"series": "dissociative adsorption, as the site's atoms change (reaction: AsH₂C(CH₃)₃(g) → AsHC(CH₃)₃* + H*; crystal: Ge; face: (001)-2×1; cover of the other sites: none; site: neighbouring atoms of two dimers in one row)", "what_changes": "the site's atoms", "about": "These values are gathered from the members' own records, and the series may have further members that aren't given here. A pair of members is compared in the methods that have both. The methods disagree on it if two put it in opposite orders, each by more than any stated margin, and it's otherwise too close to tell if one is within that margin. Signs are counted likewise. A percentage is null where the mean size is within the margin. Agreement between methods doesn't show that they're right.", "quantities": [{"quantity": "the barrier from the lowest earlier minimum on the surface to the saddle, in eV", "methods_and_checks": ["Plane-wave PAW DFT on slabs in the DFT code, with no zero-point terms. A learned potential proposed the structures, r²SCAN+rVV10 converged them, and any other method is a single point on those. This sort of step missed our check against measurements. Against 3 measured activation energies of hydrides' and HCl's sticking on Si(001) and Ge(001), with zero-point terms added and the lowest of our mechanisms for each, r²SCAN+rVV10 was off by 0.33 eV on average (98% of their mean size), and too low in each. On the same structures the error was 0.26 eV (77%) in HSE06-D3(BJ), 0.21 eV (62%) in rev-vdW-DF2, 0.19 eV (57%) in RPBE. An apparent activation energy of sticking is only a rough measure of the saddle's energy from the gas. RPBE has no dispersion term, so can put a state that dispersion binds, as it does a large adsorbed molecule, far too high. The methods' agreement is therefore also counted without it."], "members": [{"member": "at neighbouring atoms of two dimers in one row (bare Ge and bare Ge)", "r²SCAN+rVV10": 0.49, "HSE06-D3(BJ)": 0.62, "rev-vdW-DF2": 0.5, "RPBE": 0.45}, {"member": "at neighbouring atoms of two dimers in one row (bare Ge and bare Sn)", "note": "Its reaction energy is for the product in which AsHC(CH₃)₃ goes to the Sn atom and H to the Ge atom, and its other values are for a path on which AsHC(CH₃)₃ goes to the Ge atom and H to the Sn atom.", "r²SCAN+rVV10": 0.73, "HSE06-D3(BJ)": 0.9, "rev-vdW-DF2": 0.72, "RPBE": 0.71}], "agreement": {"margin": 0.03, "all methods but RPBE": {"on_each_member's_sign": {"agree": 2, "disagree": 0}, "on_each_pair's_order": {"agree": 1, "disagree": 0}}, "all methods": {"on_each_member's_sign": {"agree": 2, "disagree": 0}, "on_each_pair's_order": {"agree": 1, "disagree": 0}}, "HSE06-D3(BJ) against r²SCAN+rVV10": {"on_each_member's_sign": {"agree": 2, "disagree": 0}, "on_each_pair's_order": {"agree": 1, "disagree": 0}, "mean_difference": 0.15, "mean_absolute_difference_as_percent_of_the_mean_size": 24.6, "mean_absolute_difference_in_changes_between_members_as_percent_of_their_mean_size": 16.7}, "rev-vdW-DF2 against r²SCAN+rVV10": {"on_each_member's_sign": {"agree": 2, "disagree": 0}, "on_each_pair's_order": {"agree": 1, "disagree": 0}, "mean_difference": 0.0, "mean_absolute_difference_as_percent_of_the_mean_size": 1.6, "mean_absolute_difference_in_changes_between_members_as_percent_of_their_mean_size": 8.3}, "RPBE against r²SCAN+rVV10": {"on_each_member's_sign": {"agree": 2, "disagree": 0}, "on_each_pair's_order": {"agree": 1, "disagree": 0}, "mean_difference": -0.03, "mean_absolute_difference_as_percent_of_the_mean_size": 4.9, "mean_absolute_difference_in_changes_between_members_as_percent_of_their_mean_size": 8.3}}}, {"quantity": "the largest rise on the whole way from the reactants to the products, any desorption included, in eV", "methods_and_checks": ["Plane-wave PAW DFT on slabs in the DFT code, with no zero-point terms. A learned potential proposed the structures, r²SCAN+rVV10 converged them, and any other method is a single point on those. This sort of step missed our check against measurements. Against 3 measured activation energies of hydrides' and HCl's sticking on Si(001) and Ge(001), with zero-point terms added and the lowest of our mechanisms for each, r²SCAN+rVV10 was off by 0.33 eV on average (98% of their mean size), and too low in each. On the same structures the error was 0.26 eV (77%) in HSE06-D3(BJ), 0.21 eV (62%) in rev-vdW-DF2, 0.19 eV (57%) in RPBE. An apparent activation energy of sticking is only a rough measure of the saddle's energy from the gas. RPBE has no dispersion term, so can put a state that dispersion binds, as it does a large adsorbed molecule, far too high. The methods' agreement is therefore also counted without it."], "members": [{"member": "at neighbouring atoms of two dimers in one row (bare Ge and bare Ge)", "r²SCAN+rVV10": 0.49, "HSE06-D3(BJ)": 0.62, "rev-vdW-DF2": 0.5, "RPBE": 0.45}, {"member": "at neighbouring atoms of two dimers in one row (bare Ge and bare Sn)", "note": "Its reaction energy is for the product in which AsHC(CH₃)₃ goes to the Sn atom and H to the Ge atom, and its other values are for a path on which AsHC(CH₃)₃ goes to the Ge atom and H to the Sn atom.", "r²SCAN+rVV10": 0.73, "HSE06-D3(BJ)": 0.9, "rev-vdW-DF2": 0.72, "RPBE": 0.71}], "agreement": {"margin": 0.03, "all methods but RPBE": {"on_each_member's_sign": {"agree": 2, "disagree": 0}, "on_each_pair's_order": {"agree": 1, "disagree": 0}}, "all methods": {"on_each_member's_sign": {"agree": 2, "disagree": 0}, "on_each_pair's_order": {"agree": 1, "disagree": 0}}, "HSE06-D3(BJ) against r²SCAN+rVV10": {"on_each_member's_sign": {"agree": 2, "disagree": 0}, "on_each_pair's_order": {"agree": 1, "disagree": 0}, "mean_difference": 0.15, "mean_absolute_difference_as_percent_of_the_mean_size": 24.6, "mean_absolute_difference_in_changes_between_members_as_percent_of_their_mean_size": 16.7}, "rev-vdW-DF2 against r²SCAN+rVV10": {"on_each_member's_sign": {"agree": 2, "disagree": 0}, "on_each_pair's_order": {"agree": 1, "disagree": 0}, "mean_difference": 0.0, "mean_absolute_difference_as_percent_of_the_mean_size": 1.6, "mean_absolute_difference_in_changes_between_members_as_percent_of_their_mean_size": 8.3}, "RPBE against r²SCAN+rVV10": {"on_each_member's_sign": {"agree": 2, "disagree": 0}, "on_each_pair's_order": {"agree": 1, "disagree": 0}, "mean_difference": -0.03, "mean_absolute_difference_as_percent_of_the_mean_size": 4.9, "mean_absolute_difference_in_changes_between_members_as_percent_of_their_mean_size": 8.3}}}, {"quantity": "the saddle's energy from the gas, in eV", "methods_and_checks": ["Plane-wave PAW DFT on slabs in the DFT code, with no zero-point terms. A learned potential proposed the structures, r²SCAN+rVV10 converged them, and any other method is a single point on those. This sort of step missed our check against measurements. Against 3 measured activation energies of hydrides' and HCl's sticking on Si(001) and Ge(001), with zero-point terms added and the lowest of our mechanisms for each, r²SCAN+rVV10 was off by 0.33 eV on average (98% of their mean size), and too low in each. On the same structures the error was 0.26 eV (77%) in HSE06-D3(BJ), 0.21 eV (62%) in rev-vdW-DF2, 0.19 eV (57%) in RPBE. An apparent activation energy of sticking is only a rough measure of the saddle's energy from the gas. RPBE has no dispersion term, so can put a state that dispersion binds, as it does a large adsorbed molecule, far too high. The methods' agreement is therefore also counted without it."], "members": [{"member": "at neighbouring atoms of two dimers in one row (bare Ge and bare Ge)", "r²SCAN+rVV10": -0.8, "HSE06-D3(BJ)": -0.88, "rev-vdW-DF2": -0.53, "RPBE": 0.18}, {"member": "at neighbouring atoms of two dimers in one row (bare Ge and bare Sn)", "note": "Its reaction energy is for the product in which AsHC(CH₃)₃ goes to the Sn atom and H to the Ge atom, and its other values are for a path on which AsHC(CH₃)₃ goes to the Ge atom and H to the Sn atom.", "r²SCAN+rVV10": -0.52, "HSE06-D3(BJ)": -0.57, "rev-vdW-DF2": -0.27, "RPBE": 0.49}], "agreement": {"margin": 0.03, "all methods but RPBE": {"on_each_member's_sign": {"agree": 2, "disagree": 0}, "on_each_pair's_order": {"agree": 1, "disagree": 0}}, "all methods": {"on_each_member's_sign": {"agree": 0, "disagree": 2}, "on_each_pair's_order": {"agree": 1, "disagree": 0}}, "HSE06-D3(BJ) against r²SCAN+rVV10": {"on_each_member's_sign": {"agree": 2, "disagree": 0}, "on_each_pair's_order": {"agree": 1, "disagree": 0}, "mean_difference": -0.065, "mean_absolute_difference_as_percent_of_the_mean_size": 9.8, "mean_absolute_difference_in_changes_between_members_as_percent_of_their_mean_size": 10.7}, "rev-vdW-DF2 against r²SCAN+rVV10": {"on_each_member's_sign": {"agree": 2, "disagree": 0}, "on_each_pair's_order": {"agree": 1, "disagree": 0}, "mean_difference": 0.26, "mean_absolute_difference_as_percent_of_the_mean_size": 39.4, "mean_absolute_difference_in_changes_between_members_as_percent_of_their_mean_size": 7.1}, "RPBE against r²SCAN+rVV10": {"on_each_member's_sign": {"agree": 0, "disagree": 2}, "on_each_pair's_order": {"agree": 1, "disagree": 0}, "mean_difference": 0.995, "mean_absolute_difference_as_percent_of_the_mean_size": 150.8, "mean_absolute_difference_in_changes_between_members_as_percent_of_their_mean_size": 10.7}}}, {"quantity": "the adsorption energy, in eV", "methods_and_checks": ["Plane-wave PAW DFT on slabs in the DFT code, with no zero-point terms. A learned potential proposed the structures, r²SCAN+rVV10 converged them, and any other method is a single point on those. This sort of step missed our check against measurements. Against 3 measured activation energies of hydrides' and HCl's sticking on Si(001) and Ge(001), with zero-point terms added and the lowest of our mechanisms for each, r²SCAN+rVV10 was off by 0.33 eV on average (98% of their mean size), and too low in each. On the same structures the error was 0.26 eV (77%) in HSE06-D3(BJ), 0.21 eV (62%) in rev-vdW-DF2, 0.19 eV (57%) in RPBE. An apparent activation energy of sticking is only a rough measure of the saddle's energy from the gas. RPBE has no dispersion term, so can put a state that dispersion binds, as it does a large adsorbed molecule, far too high. The methods' agreement is therefore also counted without it."], "members": [{"member": "at neighbouring atoms of two dimers in one row (bare Ge and bare Ge)", "r²SCAN+rVV10": -1.29, "HSE06-D3(BJ)": -1.5, "rev-vdW-DF2": -1.03, "RPBE": -0.27}, {"member": "at neighbouring atoms of two dimers in one row (bare Ge and bare Sn)", "note": "Its reaction energy is for the product in which AsHC(CH₃)₃ goes to the Sn atom and H to the Ge atom, and its other values are for a path on which AsHC(CH₃)₃ goes to the Ge atom and H to the Sn atom.", "r²SCAN+rVV10": -1.26, "HSE06-D3(BJ)": -1.47, "rev-vdW-DF2": -1.0, "RPBE": -0.22}], "agreement": {"margin": 0.03, "all methods but RPBE": {"on_each_member's_sign": {"agree": 2, "disagree": 0}, "on_each_pair's_order": {"agree": 0, "disagree": 0, "too_close_to_tell": 1}}, "all methods": {"on_each_member's_sign": {"agree": 2, "disagree": 0}, "on_each_pair's_order": {"agree": 0, "disagree": 0, "too_close_to_tell": 1}}, "HSE06-D3(BJ) against r²SCAN+rVV10": {"on_each_member's_sign": {"agree": 2, "disagree": 0}, "on_each_pair's_order": {"agree": 0, "disagree": 0, "too_close_to_tell": 1}, "mean_difference": -0.21, "mean_absolute_difference_as_percent_of_the_mean_size": 16.5, "mean_absolute_difference_in_changes_between_members_as_percent_of_their_mean_size": 0.0}, "rev-vdW-DF2 against r²SCAN+rVV10": {"on_each_member's_sign": {"agree": 2, "disagree": 0}, "on_each_pair's_order": {"agree": 0, "disagree": 0, "too_close_to_tell": 1}, "mean_difference": 0.26, "mean_absolute_difference_as_percent_of_the_mean_size": 20.4, "mean_absolute_difference_in_changes_between_members_as_percent_of_their_mean_size": 0.0}, "RPBE against r²SCAN+rVV10": {"on_each_member's_sign": {"agree": 2, "disagree": 0}, "on_each_pair's_order": {"agree": 0, "disagree": 0, "too_close_to_tell": 1}, "mean_difference": 1.03, "mean_absolute_difference_as_percent_of_the_mean_size": 80.8, "mean_absolute_difference_in_changes_between_members_as_percent_of_their_mean_size": 66.7}}}, {"quantity": "the reaction energy, in eV", "methods_and_checks": ["Plane-wave PAW DFT on slabs in the DFT code, with no zero-point terms. A learned potential proposed the structures, r²SCAN+rVV10 converged them, and any other method is a single point on those. This sort of step missed our check against measurements. Against 3 measured activation energies of hydrides' and HCl's sticking on Si(001) and Ge(001), with zero-point terms added and the lowest of our mechanisms for each, r²SCAN+rVV10 was off by 0.33 eV on average (98% of their mean size), and too low in each. On the same structures the error was 0.26 eV (77%) in HSE06-D3(BJ), 0.21 eV (62%) in rev-vdW-DF2, 0.19 eV (57%) in RPBE. An apparent activation energy of sticking is only a rough measure of the saddle's energy from the gas. RPBE has no dispersion term, so can put a state that dispersion binds, as it does a large adsorbed molecule, far too high. The methods' agreement is therefore also counted without it."], "members": [{"member": "at neighbouring atoms of two dimers in one row (bare Ge and bare Ge)", "r²SCAN+rVV10": -1.86, "HSE06-D3(BJ)": -1.96, "rev-vdW-DF2": -1.48, "RPBE": -0.57}, {"member": "at neighbouring atoms of two dimers in one row (bare Ge and bare Sn)", "note": "Its reaction energy is for the product in which AsHC(CH₃)₃ goes to the Sn atom and H to the Ge atom, and its other values are for a path on which AsHC(CH₃)₃ goes to the Ge atom and H to the Sn atom.", "r²SCAN+rVV10": -1.48, "HSE06-D3(BJ)": -1.57, "rev-vdW-DF2": -1.13, "RPBE": -0.39}], "agreement": {"margin": 0.03, "all methods but RPBE": {"on_each_member's_sign": {"agree": 2, "disagree": 0}, "on_each_pair's_order": {"agree": 1, "disagree": 0}}, "all methods": {"on_each_member's_sign": {"agree": 2, "disagree": 0}, "on_each_pair's_order": {"agree": 1, "disagree": 0}}, "HSE06-D3(BJ) against r²SCAN+rVV10": {"on_each_member's_sign": {"agree": 2, "disagree": 0}, "on_each_pair's_order": {"agree": 1, "disagree": 0}, "mean_difference": -0.095, "mean_absolute_difference_as_percent_of_the_mean_size": 5.7, "mean_absolute_difference_in_changes_between_members_as_percent_of_their_mean_size": 2.6}, "rev-vdW-DF2 against r²SCAN+rVV10": {"on_each_member's_sign": {"agree": 2, "disagree": 0}, "on_each_pair's_order": {"agree": 1, "disagree": 0}, "mean_difference": 0.365, "mean_absolute_difference_as_percent_of_the_mean_size": 21.9, "mean_absolute_difference_in_changes_between_members_as_percent_of_their_mean_size": 7.9}, "RPBE against r²SCAN+rVV10": {"on_each_member's_sign": {"agree": 2, "disagree": 0}, "on_each_pair's_order": {"agree": 1, "disagree": 0}, "mean_difference": 1.19, "mean_absolute_difference_as_percent_of_the_mean_size": 71.3, "mean_absolute_difference_in_changes_between_members_as_percent_of_their_mean_size": 52.6}}}]}